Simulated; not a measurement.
{"formula": "CsMgVCl6", "space_group": "C2", "property": "orbital make-up of the electronic states", "method": {"name": "r²SCAN+U+rVV10 (U = 1 eV on V), with Löwdin's projections of the states", "program": "our DFT code", "known_error": "In our tests on eleven compounds of Cr to Ni, VASP's U, which acts on other orbitals than our DFT code's, gave the d states 1 to 9 points more of the valence edge, in one made the lowest empty state another band's, and moved the d states' centre up by up to 0.4 eV and the anion's p down by up to 0.6 in the five where those were compared, while another choice of orbitals often changes a share by 10 to 60% of itself."}, "notes": ["Our DFT code projects the states on free atoms' orbitals, made orthogonal by Löwdin's method, and our own script averages over energy, so counts and shares are approximate.", "A shell's centre is the mean energy of the middle 80% of its filled states, over all its element's atoms, and its marks are the means around their 10% and 90% points. Its count includes its share of the bonds, so a formally empty shell has one too.", "Energies are from the valence-band top, and states are counted down to −17 eV. A shell may have gaps between its marks, so its centre is a mean and needn't be a level. Weight in a distant band can pull a mark far out, and the centre too.", "The U lowers the filled states of the shell that it acts on and raises the empty ones, so these figures depend on its size.", "The shares of the highest filled and the lowest empty state are means over any states that are degenerate with them. Those within 0.3 eV can differ, since a flatter band nearby can outweigh that state.", "The rest of the states lies in shells that aren't named, such as most elements' outer s, or in no orbital, as between the atoms. Most metals' empty p shells aren't projected on, so their neighbours' counts and shares take in part of that weight.", "The empty d shell of Cs isn't projected on, so the other atoms' shares take in part of that weight.", "These states are calculated without spin–orbit coupling, which would split Cs 5p.", "The remaining notes are on the crystal's structure and ground state.", "The crystal's structure is within 0.1 Å of space group P312.", "In our tests on five chlorides and bromides, the gap in r²SCAN with a U was up to 1.5 eV too narrow.", "r²SCAN+U+rVV10 can choose the wrong magnetic order, or give one to a crystal that really has none.", "With a U, an order of the d orbitals can distort a crystal far more than it really does."], "caution": "The crystal's structure or ground state is in some doubt; see the notes after the results.", "values": {"filled_shells": {"Cs 5p": {"electrons_per_atom": 6.0, "centre_eV": -6.81, "lower_mark_eV": -6.8, "upper_mark_eV": -6.4}, "V 3d": {"electrons_per_atom": 3.4, "centre_eV": -1.78, "lower_mark_eV": -4.8, "upper_mark_eV": 0.0}, "Cl 3p": {"electrons_per_atom": 5.6, "centre_eV": -2.29, "lower_mark_eV": -3.7, "upper_mark_eV": -1.2}}, "shares_within_0.3_eV_of_the_valence_band_top_percent": {"V 3d": 67, "Cl 3p": 31, "the rest": 2}, "shares_within_0.3_eV_of_the_conduction_band_bottom_percent": {"V 3d": 86, "Cl 3p": 13, "the rest": 2}, "shares_of_the_highest_filled_state_percent": {"V 3d": 64, "Cl 3p": 35, "the rest": 1}, "shares_of_the_lowest_empty_state_percent": {"V 3d": 87, "Cl 3p": 10, "the rest": 3}, "other_spins_edge_below_the_valence_band_top_eV": 1.01, "other_spins_edge_above_the_conduction_band_bottom_eV": 1.21, "top_and_bottom_have_opposite_spins": false}, "structure": {"cell": {"a": 6.331, "b": 10.96, "c": 7.772, "beta": 90.28}, "sites": [["Cs", "2a", 0, 0, 0], ["Mg", "2b", 0, 0.333, 0.5], ["V", "2b", 0, 0.6673, 0.5], ["Cl", "4c", 0.1264, 0.505, 0.681], ["Cl", "4c", 0.1754, 0.8121, 0.6788], ["Cl", "4c", 0.1909, 0.1799, 0.6778]], "relaxed_in": "r²SCAN+U+rVV10 (U = 1 eV on V)", "starting_structure": "a calculated one from the Alexandria database"}, "ground_state": {"method": "r²SCAN+U+rVV10", "program": "our DFT code", "energy_above_hull_meV_per_atom": 35, "magnetic_order": "ferromagnetic", "kind_of_order_is_decided_in_this_method": false}, "notes_on_the_results": {"notes": ["The highest energy at which Cs 5p holds most of the states is −6.74 eV, and the next band begins 2.30 eV above that.", "The remaining notes are on the crystal's structure and ground state.", "The crystal's relaxation began in space group P312 with 9 atoms in the primitive cell, and didn't keep that symmetry.", "The magnetic order is undecided, since the lowest states are too close to rank with confidence.", "The gap depends on the order: in r²SCAN+U+rVV10 and on the same k-points, another state, with opposed spins and no net moment, has a gap that is 0.08 eV wider.", "The electrons with a U may settle in several states, and this is the lowest that a search found in this cell."]}, "run_times": {"this_property": ["Our DFT code, r²SCAN+U+rVV10 single point with density of states (9 atoms, 100 k-points, 700-point k-mesh for the density of states, spin-polarised): 2.5 min on 16 vCPUs (Intel Xeon)."]}}